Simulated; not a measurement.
{"formula": "TaNb", "space_group": "Fd-3m", "property": "plasma frequency and Fermi velocity", "method": {"name": "r²SCAN", "program": "The DFT code and BoltzTraP2 26.3.1", "known_error": "In our tests on 28 metals, its plasma frequencies missed the measured ones by 13% in the median and were mostly too high, most of all in the magnets Fe and FeSn, at 1.7 and 2.6 times the measured."}, "notes": ["BoltzTraP2 interpolated the bands from 104 irreducible k-points. The sums over the Fermi surface are at 300 K, without spin–orbit coupling. The plasma frequency is Drude's, unscreened. All electrons are taken to have one mean free path λ, which isn't calculated. Correlations that make electrons heavier are left out."], "structure": {"origin_choice": 2, "cell": {"a": 6.61}, "sites": [["Ta", "8a", 0.125, 0.125, 0.125], ["Nb", "8b", 0.375, 0.375, 0.375]], "relaxed_in": "r²SCAN", "starting_structure": "a calculated one from the Open Quantum Materials Database"}, "values": {"plasma_frequency_eV": 8.69, "rms_fermi_velocity_1e5_m_per_s": 6.32, "resistivity_times_mean_free_path_1e-16_ohm_m2": 4.3}, "ground_state": {"method": "r²SCAN", "program": "dft", "energy_above_hull_meV_per_atom": 10, "magnetic_order": "none"}, "notes_on_the_results": {"notes": ["On their own k-mesh, these sums have 1.31 states per eV and atom at the Fermi level."]}, "run_times": {"this_property": ["r²SCAN single point with band energies, 3 runs (4 atoms, 9×9×9 k-mesh): from 5 s (bands at 45 k-points) to 7 s (bands at 320 k-points) on 4 vCPUs, summing to 17 s.", "BoltzTraP2, band interpolation and Boltzmann transport, 2 runs (4 atoms, 5 bands): 21 s (45 irreducible k-points) and 21 s (104 irreducible k-points) on 4 vCPUs (Intel Xeon).", "Together these used 3.9 vCPU-minutes."]}}